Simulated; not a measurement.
{"formula": "Zr4SnTe5", "space_group": "C2/m", "property": "electric field gradients and quadrupole couplings", "method": {"name": "r²SCAN+rVV10", "program": "dft", "known_error": "In our tests on 74 crystals, 83 quadrupole couplings of various elements lay typically 10% from the measured ones, and within 25% four times in five, though small ones can be far off."}, "notes": ["The gradients are for atoms at rest. Vzz is the tensor's principal value of largest size. A coupling is the size of eQVzz/h, for the isotope's tabulated quadrupole moment Q (Stone, IAEA, INDC(NDS)-0833, 2021). A site's number counts its element's sites in the structure's order.", "Spin–orbit coupling is left out, which can move the gradients at and beside Sn and Te. In our tests it moved some heavy elements' by next to nothing, and Bi's in Bi₂Se₃ by over half."], "caution": "Some of these results are doubtful; see the notes after them.", "structure": {"cell": {"a": 17.654, "b": 4.024, "c": 8.269, "beta": 101.68}, "sites": [["Zr", "4i", 0.1663, 0, 0.076], ["Zr", "4i", 0.497, 0, 0.7549], ["Sn", "2a", 0, 0, 0], ["Te", "2c", 0, 0, 0.5], ["Te", "4i", 0.3325, 0, 0.1856], ["Te", "4i", 0.3315, 0, 0.668]], "relaxed_in": "r²SCAN+rVV10", "starting_structure": "a calculated one from the Alexandria database"}, "values": {"sites": {"Zr1": {"Vzz_1e21_V_per_m2": -2.91, "asymmetry": 0.03, "Vzz_axis": "at 72° to its shortest bond (to Sn)", "isotope": "91Zr", "quadrupole_coupling_size_MHz": 12.4, "highest_NQR_line_MHz": 3.71}, "Zr2": {"Vzz_1e21_V_per_m2": -0.99, "asymmetry": 0.23, "Vzz_axis": "at 77° to its shortest bond (to Sn)", "isotope": "91Zr", "quadrupole_coupling_size_MHz": 4.23, "highest_NQR_line_MHz": 1.26}, "Sn": {"Vzz_1e21_V_per_m2": -1.49, "asymmetry": 0.15}, "Te1": {"Vzz_1e21_V_per_m2": -16.8, "asymmetry": 0.01}, "Te2": {"Vzz_1e21_V_per_m2": 2.56, "asymmetry": 0.52}, "Te3": {"Vzz_1e21_V_per_m2": -4.16, "asymmetry": 0.25}}}, "ground_state": {"method": "r²SCAN+rVV10", "program": "dft", "energy_above_hull_meV_per_atom": 99, "magnetic_order": "none"}, "notes_on_the_results": {"notes": ["At Zr2, a coarser mesh of k-points changes the gradient by 6%.", "At Sn, Te1, Te2 and Te3, a coarser mesh of k-points may change the gradient by up to a quarter, or by 0.04 × 10²¹ V/m² where it is small."]}, "run_times": {"this_property": ["r²SCAN+rVV10 single point with electric field gradients, 2 runs (10 atoms): 38 s (756 k-points) and 92 s (1,440 k-points) on 16 vCPUs (Intel Xeon)."]}}